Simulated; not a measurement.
{"formula": "MgNi2IrC", "space_group": "P4/mmm", "property": "relaxed structure and formation energy", "method": {"name": "r²SCAN", "program": "dft", "known_error": "On magnetic metals in our tests, it missed measured formation enthalpies by 0.08 eV per atom and volumes by 2% on average. Its competing phases and elements may have used any of our builds. Put on one zero, their energies agreed within 0.13 meV per atom in nine of ten, but about one magnetic run in fifty ended in another state."}, "notes": ["A learned potential took the relaxation's first steps, and DFT finished it. No distortion of lower symmetry was looked for, except any that an order of spins or orbitals brings, so the crystal may be unstable against one.", "The values with spin–orbit coupling rest on a further run, with no atom moved and the spins started along c. All the others leave it out.", "The hull is built from a list of measured and predicted phases of these elements, in the same method. Most of those were relaxed by a learned potential and then loosely by DFT, which in a few left the potential's cell as it was.", "In our tests the cohesive energies of 22 transition metals missed by 0.4 eV per atom on average, and a compound carries its elements' errors in proportion.", "The states at the Fermi level are averaged over about 0.1 eV.", "Our list of phases has no other structure of this formula, so none was compared."], "caution": "Some of these results are doubtful; see the notes after them.", "values": {"formation_energy_eV_per_atom": -0.134, "energy_above_hull_meV_per_atom": 49, "cohesive_energy_eV_per_atom": 5.28, "band_gap_eV": 0.0, "states_at_fermi_level_per_eV_per_atom": 0.32, "unenhanced_sommerfeld_coefficient_mJ_per_K2_per_mol_of_atoms": 0.75, "density_g_per_cm3": 9.72, "volume_Å3_per_atom": 11.81, "magnetic_order": "antiferromagnetic", "kind_of_order_is_decided_in_this_method": true, "net_moment_μB_per_formula_unit": 0.0, "formation_energy_with_spin_orbit_eV_per_atom": -0.124, "band_gap_with_spin_orbit_eV": 0.0, "states_at_fermi_level_with_spin_orbit_per_eV_per_atom": 0.33, "dimensions_of_bonding": 3, "is_polar": false, "nearest_neighbours_Å": {"Ni–C": 1.93, "Ir–C": 1.98, "Mg–Ir": 2.73}, "neighbours": {"Mg": "4 Ir at 2.73 Å and 8 Ni at 2.76 Å [cuboctahedron]", "Ni": "2 C at 1.93 Å (180° apart), 4 Ni at 2.73 Å, 4 Mg at 2.76 Å and 4 Ir at 2.76 Å", "Ir": "2 C at 1.98 Å (180° apart), 4 Mg at 2.73 Å and 8 Ni at 2.76 Å", "C": "4 Ni at 1.93 Å and 2 Ir at 1.98 Å [CNi₄Ir₂ octahedron]"}, "shortest_distances_of_other_pairs_Å": {"Mg–Mg": 3.86, "Ir–Ir": 3.86}, "lowest_mixture_of_other_formulas": [{"formula": "Mg2Ni6C", "space_group": "Fm-3m", "share_of_atoms": 0.6, "formation_energy_eV_per_atom": -0.18, "structure_is_from": "Alexandria"}, {"formula": "MgIr3", "space_group": "Imm2", "share_of_atoms": 0.267, "formation_energy_eV_per_atom": -0.28, "structure_is_by_analogy": true}, {"formula": "C", "share_of_atoms": 0.133}], "energy_above_that_mixture_meV_per_atom": 49}, "structure": {"cell": {"a": 3.864, "c": 3.956}, "sites": [["Mg", "1a", 0, 0, 0], ["Ni", "2e", 0, 0.5, 0.5], ["Ir", "1c", 0.5, 0.5, 0], ["C", "1d", 0.5, 0.5, 0.5]], "relaxed_in": "r²SCAN", "before_relaxation": {"source": "a calculated one from the Alexandria database", "space_group": "P4/mmm", "cell": {"a": 3.882, "c": 3.996}, "sites": [["Mg", "1a", 0, 0, 0], ["Ni", "2e", 0, 0.5, 0.5], ["Ir", "1c", 0.5, 0.5, 0], ["C", "1d", 0.5, 0.5, 0.5]]}}, "notes_on_the_results": {"notes": ["The formation energy is relative to hcp Mg, ferromagnetic fcc Ni, fcc Ir and graphite.", "Only some starts reach its moments, and DFT often gives such a metal moments that the real one lacks, so this one's may not be real."]}, "run_times": {"relaxation_and_ground_state": ["The learned potential PET-OMat, first guess at the structure, which DFT may not use (5 atoms): 12 s on 4 vCPUs (AMD EPYC).", "r²SCAN single point, 14 runs: from 5 s (5 atoms, 600 k-points, light settings) to 23 s (5 atoms, 1,458 k-points, spin-polarised) on 4 vCPUs (AMD EPYC), summing to 2.5 min.", "r²SCAN relaxation, 4 runs (5 atoms, spin-polarised, 5 steps): from 15 s to 17 s (both of those: 588 k-points) on 4 vCPUs (AMD EPYC), summing to 64 s.", "r²SCAN relaxation (5 atoms, 1,458 k-points, spin-polarised, 5 steps): 12 s on 16 vCPUs (AMD EPYC).", "r²SCAN single point with band energies (5 atoms, 1,458 k-points, bands at 585 k-points, spin-polarised): 13 s on 16 vCPUs (AMD EPYC).", "r²SCAN single point with density of states (5 atoms, 384 k-points, 3,072-point k-mesh for the density of states, spin-polarised): 10 s on 16 vCPUs (AMD EPYC).", "r²SCAN+SOC single point with density of states (5 atoms, 384 k-points, 3,072-point k-mesh for the density of states): 16 s on 16 vCPUs (AMD EPYC).", "Together these used 29 vCPU-minutes."]}}